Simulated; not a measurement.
{"formula": "Rb2ZnPd2O6", "space_group": "C2/m", "property": "band gap", "method": {"name": "HSE06, without phonons or spin–orbit coupling, but for the values that name the coupling", "program": "dft", "known_error": "We have no test on such crystals, and in our tests on nine compounds of Pd, Pt or Ir without moments, none an oxide, fluoride or chloride, HSE06 missed the measured gap by 0.3 eV on average, either way."}, "notes": ["If this gap lies between the filled and the empty d levels of Pd, excitations within that shell can absorb light far below it.", "HSE06's band edges were sought on its k-mesh, at points where the ground state's bands lie at or near their edges, and where its own levels pointed to a narrower gap. So a place that symmetry doesn't fix is usually taken from those bands, and is only rough.", "Coordinates of k are in the reciprocal axes of the conventional cell."], "values": {"band_gap_eV": 2.97, "gap_type": "indirect, but nearly direct", "valence_top_at": "near k = (0.23, 1, 0.33)", "conduction_bottom_at": "near k = (0.63, 0, −0.41)", "least_direct_gap_eV": 2.99, "least_direct_gap_at": "near k = (0.7, 0, −0.28)", "band_gap_with_spin_orbit_eV": 2.97}, "structure": {"cell": {"a": 5.366, "b": 9.33, "c": 6.576, "beta": 104.9}, "sites": [["Rb", "4g", 0, 0.1651, 0], ["Zn", "2c", 0, 0, 0.5], ["Pd", "4h", 0, 0.3339, 0.5], ["O", "4i", 0.2964, 0, 0.3385], ["O", "8j", 0.2224, 0.1727, 0.659]], "relaxed_in": "r²SCAN", "starting_structure": "a guess, made by putting other elements into another crystal's structure, and relaxing or resizing it with learned potentials"}, "ground_state": {"method": "r²SCAN", "program": "dft", "energy_above_hull_meV_per_atom": 0, "band_gap_eV": 1.69, "magnetic_order": "none"}, "notes_on_the_results": {"notes": ["At their nearest, the two edges' k-points lie 0.20 Å⁻¹ apart.", "Spin–orbit coupling doesn't change the gap in r²SCAN on this structure, and so is taken not to change HSE06's."]}, "run_times": {"this_property": ["HSE06 single point with band energies (11 atoms, 75 k-points, bands at 10 k-points): 11 s on 16 vCPUs (AMD EPYC).", "r²SCAN+SOC single point with band energies (11 atoms, 75 k-points, with a search for the band edges over many further k-points): 15 s on 16 vCPUs (Intel Xeon).", "Together these used 6.9 vCPU-minutes.", "Of these, the runs added for a study of the band edges with spin–orbit coupling (methods run: r²SCAN+SOC) used 4.0 vCPU-minutes.", "A calculation may also rest on runs that weren't added for it."]}}